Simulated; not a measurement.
{"formula": "PrTl", "space_group": "Pm-3m", "property": "phonon-limited electrical resistivity", "method": {"name": "Harmonic phonons and their coupling to the electrons by linear response in r²SCAN, without spin–orbit coupling, and then the Boltzmann equation, whose result our own script scales to the converged plasma energy", "program": "our DFT code", "known_error": "In our tests it gave 0.35 to 1.6 times the measured resistivities of 37 compounds, and typically 0.85 times, but no crystal in those tests has 4f moments."}, "notes": ["The mesh of phonons stands for a supercell 14 Å wide. The electrons' smearing of 0.4 eV, with which the phonons were calculated, can hide a weak charge-density wave. For the sums over the Fermi surface, the phonons and their coupling were interpolated onto a much denser mesh.", "The wire is a square one along an edge of the cubic cell, whose walls scatter every electron diffusely. Wires in other directions may differ: in our two tests on cubic metals, they gave up to 7% more in NiAl, and about twice as much in ReO₃.", "The mean free path isn't scaled to the converged plasma energy, and its convergence with the mesh for the Fermi surface wasn't checked. With an eighth of the points on the mesh for the Fermi surface, the resistivity comes out within 1%, and the wire's differs by under 1%. The full mesh's density of states is within 3% of the converged one. The phonons' own mesh wasn't refined.", "The 4f moments of Pr, which would scatter the carriers too, are left out. Spin–orbit coupling is left out, which may matter with Tl.", "In our tests on 20 superconductors, λ in r²SCAN was typically 1.5 times the value inferred from experiment.", "The remaining notes are on the crystal's structure and ground state.", "Pr is calculated as trivalent, with its 4f electrons held in the core, so their moment and levels are left out. Its PAW file is pslibrary's, regenerated with an added f projector that was set by agreement with VASP.", "The ground state's values with spin–orbit coupling are our DFT code's without it, plus the changes that VASP finds in r²SCAN, since our DFT code can't add it with our PAW files that hold 4f electrons in the core."], "structure": {"cell": {"a": 3.917}, "sites": [["Pr", "1a", 0, 0, 0], ["Tl", "1b", 0.5, 0.5, 0.5]], "relaxed_in": "r²SCAN", "starting_structure": "a calculated one from the Materials Project"}, "values": {"resistivity_300K_microohm_cm": 38, "resistivity_rise_300K_percent_per_K": 0.34, "resistivity_77K_microohm_cm": 8.5, "resistivity_of_8nm_wire_along_best_of_three_axes_300K_microohm_cm": 76, "current_weighted_mean_free_path_300K_nm": 11, "drude_lifetime_300K_fs": 11, "electronic_thermal_conductivity_by_wiedemann_franz_300K_W_per_m_K": 19, "plasma_energy_eV": 3.5, "root_mean_square_fermi_speed_1e6_m_per_s": 0.46, "states_of_both_spins_at_fermi_level_per_eV_per_atom": 0.67, "electron_phonon_coupling_lambda": 0.28, "transport_electron_phonon_coupling": 0.42, "phonon_energy_below_which_half_of_the_transport_coupling_lies_meV": 6.2, "phonon_energy_below_which_half_of_the_resistivity_at_77K_lies_meV": 5.6}, "ground_state": {"method": "r²SCAN", "program": "our DFT code", "energy_above_hull_meV_per_atom": 0, "magnetic_order_without_4f_moments": "none"}, "notes_on_the_results": {"notes": ["In μΩ cm, the resistivity is 1207 times the transport coupling, λ_tr, over the square of the plasma energy in eV, times 0.99 for how fully 300 K excites the phonons, and times 0.93 for the rest: the current favours the states that scatter least, and the bands change within kT of the Fermi level. The rise with temperature and the value at 77 K are by Ziman's formula, which at 77 K lay 10 to 80% above the full Boltzmann equation in our tests."]}, "run_times": {"this_property": ["Our DFT code, r²SCAN single point (2 atoms, 128 k-points): 8 s on 4 vCPUs (Intel Xeon).", "Our DFT code, r²SCAN relaxation, 2 runs (2 atoms, 2 steps): 13 s (1,458 k-points) and 19 s (3,456 k-points) on 4 vCPUs (Intel Xeon).", "Our DFT code, r²SCAN DFPT electron–phonon coupling with its ground state, Boltzmann resistivity and Eliashberg equations (2 atoms, 864 k-points, 32-point q-mesh, 23,328-point fine k- and q-mesh): 3.6 min on 16 vCPUs (Intel Xeon).", "Together these used 61 vCPU-minutes."]}}